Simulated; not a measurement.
{"formula": "Mg4HgS5", "space_group": "R3m", "property": "phonon spectrum", "method": {"name": "harmonic phonons by finite displacements in r²SCAN", "program": "The DFT code for the forces and phonopy 4.13 for the dynamical matrices, with our own scripts for the force constants, their interpolation and the sums", "known_error": "In our tests of r²SCAN on insulators without moments, the highest optical frequency at Γ, without any longitudinal shift, was typically 1.3% from the measured one (91 crystals) and the entropy at 298 K 1.2% (62), with nine in ten within about 6 and 4%, but one soft polar mode was 30% too low. Those tests had phonopy's usual interpolation, and not this one, which hasn't been tested against measurement. It's least sure for the softest sound waves, which it can make too stiff or too soft, and so for the displacements, above all in layers, chains or molecules."}, "notes": ["The force constants are from frozen waves at 4 distinct wavevectors, on a superlattice that is at least 8 Å across.", "The LO–TO splitting is from Born charges and ε∞ found by perturbation theory with r²SCAN.", "The optical frequencies at Γ are without the shift of the longitudinal modes.", "On a superlattice under 10 Å across the displacements may be off by 5% or more, since it has few of the long waves on which they rest.", "The sums over the modes are given whether or not the crystal survives to each temperature, and leave out anharmonicity and thermal expansion.", "An instability between the calculated wavevectors could be missed, as could a weak one to a uniform strain.", "The Debye temperature is that of a Debye spectrum with the same mean frequency, and can lie far from the usual one, which rests on the sound waves.", "Wavevectors q are in the reciprocal axes of the conventional cell.", "The values leave out spin–orbit coupling.", "The remaining notes are on the crystal's structure and ground state.", "The gap in r²SCAN is typically 20 to 30% too narrow, by our tests."], "structure": {"cell": {"a": 4.044, "c": 49.432}, "sites": [["Mg", "3a", 0, 0, 0], ["Mg", "3a", 0, 0, 0.1969], ["Mg", "3a", 0, 0, 0.3988], ["Mg", "3a", 0, 0, 0.7978], ["Hg", "3a", 0, 0, 0.597], ["S", "3a", 0, 0, 0.1472], ["S", "3a", 0, 0, 0.3492], ["S", "3a", 0, 0, 0.5454], ["S", "3a", 0, 0, 0.7482], ["S", "3a", 0, 0, 0.9505]], "relaxed_in": "r²SCAN", "starting_structure": "a calculated one from the Alexandria database"}, "values": {"has_imaginary_modes": false, "highest_frequency_cm-1": 422, "optical_frequencies_at_gamma_cm-1": [27, 27, 52, 52, 68, 68, 85, 85, 90, 141, 194, 205, 205, 253, 278, 324, 324, 326, 326, 328, 328, 336, 339, 339, 358, 388, 406], "highest_longitudinal_frequency_at_gamma_cm-1": 422, "frequencies_at_zone_boundary_cm-1": {"q = (0, 0, 3/2)": [16, 16, 27, 27, 44, 46, 46, 72, 72, 72, 84, 84, 142, 203, 205, 205, 245, 291, 324, 324, 326, 326, 328, 328, 339, 339, 356, 383, 406, 422], "q = (1/2, 0, 1/2)": [21, 32, 64, 91, 105, 110, 117, 130, 140, 143, 172, 232, 246, 256, 270, 277, 282, 292, 320, 321, 323, 324, 325, 328, 330, 334, 336, 342, 344, 345], "q = (0, 1/2, 1)": [21, 33, 66, 93, 102, 108, 119, 129, 140, 142, 173, 233, 246, 259, 267, 272, 286, 292, 320, 321, 323, 323, 325, 327, 332, 336, 336, 338, 344, 346]}, "dispersion_cm-1": {"(ζ, 0, 0)": {"ζ = 0": [0, 0, 0, 27, 29, 52, 52, 68, 68, 85, 85, 90, 141, 194, 205, 220, 253, 278, 324, 324, 326, 326, 328, 335, 336, 339, 358, 388, 403, 406], "ζ = 3/4*": [18, 36, 52, 67, 83, 85, 100, 112, 114, 145, 156, 170, 189, 212, 227, 237, 264, 272, 322, 324, 324, 326, 327, 330, 335, 337, 346, 366, 377, 389], "ζ = 3/2": [21, 33, 66, 93, 102, 108, 119, 129, 140, 142, 173, 233, 246, 259, 267, 272, 286, 292, 320, 321, 323, 323, 325, 327, 332, 336, 336, 338, 344, 346]}, "(ζ, ζ, 0)": {"ζ = 0": [0, 0, 0, 27, 29, 52, 52, 68, 68, 85, 85, 90, 141, 194, 205, 220, 253, 278, 324, 324, 326, 326, 328, 335, 336, 339, 358, 388, 403, 406], "ζ = 1/3*": [23, 50, 58, 120, 120, 121, 159, 175, 180, 185, 192, 234, 253, 256, 256, 271, 272, 277, 305, 306, 306, 308, 329, 331, 332, 333, 337, 338, 339, 349], "ζ = 1/2": [21, 33, 66, 93, 102, 108, 119, 129, 140, 142, 173, 233, 246, 259, 267, 272, 286, 292, 320, 321, 323, 323, 325, 327, 332, 336, 336, 338, 344, 346]}, "(0, 0, ζ)": {"ζ = 0": [0, 0, 0, 27, 27, 52, 52, 68, 68, 85, 85, 90, 141, 197, 205, 205, 253, 287, 324, 324, 326, 326, 328, 328, 339, 339, 357, 383, 406, 422], "ζ = 3/4*": [11, 11, 27, 27, 27, 49, 49, 70, 70, 83, 85, 85, 142, 200, 205, 205, 249, 290, 324, 324, 326, 326, 328, 328, 339, 339, 357, 383, 406, 422], "ζ = 3/2": [16, 16, 27, 27, 44, 46, 46, 72, 72, 72, 84, 84, 142, 203, 205, 205, 245, 291, 324, 324, 326, 326, 328, 328, 339, 339, 356, 383, 406, 422]}}, "density_of_states": {"bin_width_cm-1": 25, "percent_of_modes": [3, 5, 4, 5, 8, 6, 6, 3, 3, 6, 8, 3, 11, 23, 4, 2, 0]}, "mean_frequency_cm-1": 227, "mean_frequency_by_element_cm-1": {"Mg": 257, "Hg": 58, "S": 237}, "debye_temperature_of_the_mean_frequency_K": 436, "widest_gap_cm-1": 10, "branch_groups": [{"branches": 18, "range_cm-1": [0, 293], "kinetic_energy_percent": {"S": 56, "Mg": 28, "Hg": 17}}, {"branches": 12, "range_cm-1": [303, 422], "kinetic_energy_percent": {"Mg": 58, "S": 42}}], "zero_point_energy_meV_per_atom": 42.2, "vibrational_free_energy_meV_per_atom": {"50 K": 41, "100 K": 38, "200 K": 22, "298 K": -3, "600 K": -122, "1000 K": -338}, "vibrational_entropy_J_per_K_mol_atoms": {"50 K": 3.9, "100 K": 9.6, "200 K": 20.6, "298 K": 29.0, "600 K": 45.4, "1000 K": 57.9}, "isochoric_heat_capacity_J_per_K_mol_atoms": {"50 K": 5.4, "100 K": 11.8, "200 K": 19.5, "298 K": 22.2, "600 K": 24.2, "1000 K": 24.7}, "isochoric_specific_heat_at_298_K_J_per_g_K": 0.484, "mean_on_site_force_constant_N_per_m": {"Mg": 110, "Hg": 78, "S": 122}, "rms_displacement_along_one_axis_at_298_K_Å": {"Mg": 0.116, "Hg": 0.184, "S": 0.118}, "rms_displacement_along_one_axis_at_0_K_Å": {"Mg": 0.06, "Hg": 0.048, "S": 0.055}, "rms_displacement_by_axis_at_298_K_Å": {"Mg": {"c": 0.119, "perpendicular to c": 0.115}, "Hg": {"c": 0.187, "perpendicular to c": 0.183}, "S": {"c": 0.117, "perpendicular to c": 0.118}}}, "ground_state": {"method": "r²SCAN", "program": "dft", "energy_above_hull_meV_per_atom": 38, "magnetic_order": "none"}, "notes_on_the_results": {"notes": ["For the interpolation, each force constant, apart from the dipoles' part, which is summed by Ewald's method, is shared among its pair's periodic images, with weights that fall as the seventh power of their distance, and the shares are then adjusted to meet Born and Huang's conditions of rotational invariance and zero stress. That leaves the modes at the superlattice's own wavevectors as they were calculated.", "The zone's boundary is listed only where a wave doubles the cell. The softest mode there has 82% of its kinetic energy on Hg and 14% on S, and moves the atoms mostly perpendicular to c. Hg moves furthest.", "The dispersion's lines are in the reciprocal axes of the conventional cell, and run from Γ up to the wave that doubles the primitive cell. A point with * is interpolated, which is least sure for the lowest branches, and can make a real mode imaginary, or an imaginary one real. At ζ = 0 the longitudinal modes have their shift for that direction. On a superlattice under 10 Å across, a low mode with * can be off by half or more, as one was in our test of HfVGe."]}, "run_times": {"this_property": ["r²SCAN single point, 21 runs (10 atoms, 128 k-points): 14 to 30 s each on 4 vCPUs (AMD EPYC), summing to 9.2 min.", "r²SCAN single point, 50 runs (20 atoms, 64 k-points): 10 to 24 s each on 16 vCPUs (AMD EPYC), summing to 13 min.", "r²SCAN DFPT permittivity and Born charges with their ground state (10 atoms, 100 k-points, further k-points of its own for the field's response): 29 s on 16 vCPUs (AMD EPYC).", "phonopy, phonon spectrum and thermal properties from given force constants (10 atoms): 2 s on 4 vCPUs (AMD EPYC).", "phonopy, phonon spectrum and thermal properties from given force constants (10 atoms): 15 s on 1 vCPU (Intel Xeon).", "phonopy, phonon density of states from given force constants (10 atoms): 5 s on 1 vCPU (Intel Xeon).", "phonopy, phonon dispersion from given force constants (10 atoms): 1 s on 1 vCPU (Intel Xeon).", "Together these used 4.3 vCPU-hours."]}}